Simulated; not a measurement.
{"formula": "Zr3Cu4Si4", "space_group": "Immm", "property": "relaxed structure and formation energy", "method": {"name": "r²SCAN", "program": "dft", "known_error": "On alloys and other crystals with few anions or none in our tests, it missed measured formation enthalpies by 0.05 eV per atom and volumes by 1.5% on average. Its competing phases and elements may have used any of our builds. Put on one zero, their energies agreed within 0.13 meV per atom in nine of ten, but about one magnetic run in fifty ended in another state."}, "notes": ["A learned potential took the relaxation's first steps, and DFT finished it. No distortion of lower symmetry was looked for, except any that an order of spins or orbitals brings, so the crystal may be unstable against one.", "The hull is built from a list of measured and predicted phases of these elements, in the same method. Most of those were relaxed by a learned potential and then loosely by DFT, which in a few left the potential's cell as it was.", "In our tests the cohesive energies of 22 transition metals missed by 0.4 eV per atom on average, and a compound carries its elements' errors in proportion.", "The states at the Fermi level are averaged over about 0.1 eV.", "A label such as Zr1 counts that element's sites, in the structure's order.", "A crystal with this formula and space group has been made, but this one began from another, predicted structure, and needn't have the same arrangement of atoms.", "The formation energy is relative to ω-Zr (lower in r²SCAN than its usual form), fcc Cu and diamond Si."], "values": {"formation_energy_eV_per_atom": -0.624, "energy_above_hull_meV_per_atom": 0, "cohesive_energy_eV_per_atom": 5.29, "band_gap_eV": 0.0, "states_at_fermi_level_per_eV_per_atom": 0.3, "unenhanced_sommerfeld_coefficient_mJ_per_K2_per_mol_of_atoms": 0.7, "density_g_per_cm3": 6.37, "volume_Å3_per_atom": 15.17, "magnetic_order": "none", "dimensions_of_bonding": 3, "is_polar": false, "nearest_neighbours_Å": {"Cu–Si": 2.21, "Zr–Si": 2.87}, "neighbours": {"Zr1": "8 Si at 2.91 Å, 4 Cu at 2.91 Å and 2 Zr at 3.70 Å", "Zr2": "6 Si (4 at 2.87 and 2 at 2.92 Å), 8 Cu (4 at 2.91, 2 at 3.06 and 2 at 3.15 Å) and 2 Zr at 3.70 Å", "Cu1": "4 Si (2 at 2.34 and 2 at 2.36 Å), 4 Cu at 2.67 Å and 4 Zr (2 at 3.06 and 2 at 3.15 Å) [distorted cuboctahedron]", "Cu2": "3 Si (2 at 2.21 and 1 at 2.22 Å) and 6 Zr at 2.91 Å", "Si1": "2 Cu at 2.21 Å, 1 Si at 2.31 Å and 6 Zr (4 at 2.91 and 2 at 2.92 Å)", "Si2": "5 Cu (1 at 2.22, 2 at 2.34 and 2 at 2.36 Å) and 4 Zr at 2.87 Å"}, "lowest_mixture_of_other_formulas": [{"formula": "ZrCuSi", "space_group": "Pnma", "share_of_atoms": 0.545, "formation_energy_eV_per_atom": -0.709, "structure_is_from": "the Materials Project"}, {"formula": "ZrCu2Si2", "space_group": "I4/mmm", "share_of_atoms": 0.455, "formation_energy_eV_per_atom": -0.5, "structure_is_from": "Alexandria"}], "energy_above_that_mixture_meV_per_atom": -10}, "structure": {"cell": {"a": 3.701, "b": 3.84, "c": 23.479}, "sites": [["Zr", "2a", 0, 0, 0], ["Zr", "4j", 0.5, 0, 0.3549], ["Cu", "4i", 0, 0, 0.2513], ["Cu", "4j", 0.5, 0, 0.0955], ["Si", "4i", 0, 0, 0.4508], ["Si", "4j", 0.5, 0, 0.19]], "relaxed_in": "r²SCAN", "before_relaxation": {"source": "a calculated one from the Alexandria database", "space_group": "Immm", "cell": {"a": 3.704, "b": 3.873, "c": 23.703}, "sites": [["Zr", "2a", 0, 0, 0], ["Zr", "4j", 0.5, 0, 0.3548], ["Cu", "4i", 0, 0, 0.2516], ["Cu", "4j", 0.5, 0, 0.0952], ["Si", "4i", 0, 0, 0.451], ["Si", "4j", 0.5, 0, 0.1895]]}}, "notes_on_the_results": {"notes": ["Another structure of this formula, one from the Materials Project in space group Immm too, lies 4 meV per atom above the crystal, which counts as a tie, and its volume is about 2% smaller.", "No lower state came from starting with parallel spins.", "Its electrons could fill whole bands, but these overlap the next by at least 1.70 eV."]}, "run_times": {"relaxation_and_ground_state": ["The learned potential PET-MAD, first guess at the structure, which DFT may not use (11 atoms): 14 s on 4 vCPUs (AMD EPYC).", "r²SCAN single point, 4 runs (11 atoms): from 9 s (49 k-points, spin-polarised) to 17 s (200 k-points, spin-polarised, light settings) on 4 vCPUs (AMD EPYC), summing to 51 s.", "r²SCAN single point (11 atoms, 640 k-points): 9 s on 16 vCPUs (AMD EPYC).", "r²SCAN relaxation (11 atoms, 240 k-points, 5 steps): 12 s on 16 vCPUs (AMD EPYC).", "r²SCAN single point with band energies (11 atoms, 288 k-points, bands at 270 k-points): 15 s on 16 vCPUs (AMD EPYC).", "Together these used 14 vCPU-minutes."]}}